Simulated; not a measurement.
{"formula": "NbNi3Si2", "space_group": "C2/m", "property": "relaxed structure and formation energy", "method": {"name": "r²SCAN", "program": "dft", "known_error": "On alloys and other crystals with few anions or none in our tests, it missed measured formation enthalpies by 0.05 eV per atom and volumes by 1.5% on average. Its competing phases and elements may have used any of our builds. Put on one zero, their energies agreed within 0.13 meV per atom in nine of ten, but about one magnetic run in fifty ended in another state."}, "notes": ["A learned potential took the relaxation's first steps, and DFT finished it. No distortion of lower symmetry was looked for, except any that an order of spins or orbitals brings, so the crystal may be unstable against one.", "The hull is built from a list of measured and predicted phases of these elements, in the same method. Most of those were relaxed by a learned potential and then loosely by DFT, which in a few left the potential's cell as it was.", "In our tests the cohesive energies of 22 transition metals missed by 0.4 eV per atom on average, and a compound carries its elements' errors in proportion.", "The states at the Fermi level are averaged over about 0.1 eV.", "A label such as Nb1 counts that element's sites, in the structure's order.", "The formation energy is relative to bcc Nb, ferromagnetic fcc Ni and diamond Si.", "Our list of phases has no other structure of this formula, so none was compared."], "structure": {"cell": {"a": 14.786, "b": 3.6, "c": 8.818, "beta": 108.13}, "sites": [["Nb", "2a", 0, 0, 0], ["Nb", "4i", 0.1505, 0, 0.6958], ["Ni", "2d", 0, 0.5, 0.5], ["Ni", "4i", 0.0398, 0, 0.3418], ["Ni", "4i", 0.2147, 0, 0.3945], ["Ni", "4i", 0.3175, 0, 0.0298], ["Ni", "4i", 0.3784, 0, 0.7984], ["Si", "4i", 0.1976, 0, 0.1341], ["Si", "4i", 0.3615, 0, 0.5402], ["Si", "4i", 0.4622, 0, 0.2083]], "relaxed_in": "r²SCAN", "before_relaxation": {"source": "a calculated one from the Alexandria database", "space_group": "C2/m", "cell": {"a": 14.946, "b": 3.627, "c": 8.889, "beta": 108.02}, "sites": [["Nb", "2a", 0, 0, 0], ["Nb", "4i", 0.1507, 0, 0.6963], ["Ni", "2d", 0, 0.5, 0.5], ["Ni", "4i", 0.0395, 0, 0.3408], ["Ni", "4i", 0.2146, 0, 0.3946], ["Ni", "4i", 0.3172, 0, 0.0297], ["Ni", "4i", 0.3794, 0, 0.7991], ["Si", "4i", 0.1976, 0, 0.1344], ["Si", "4i", 0.3614, 0, 0.5393], ["Si", "4i", 0.4614, 0, 0.2073]]}}, "values": {"formation_energy_eV_per_atom": -0.556, "energy_above_hull_meV_per_atom": 86, "cohesive_energy_eV_per_atom": 5.51, "band_gap_eV": 0.0, "states_at_fermi_level_per_eV_per_atom": 0.66, "unenhanced_sommerfeld_coefficient_mJ_per_K2_per_mol_of_atoms": 1.56, "density_g_per_cm3": 7.26, "volume_Å3_per_atom": 12.39, "magnetic_order": "none", "dimensions_of_bonding": 3, "is_polar": false, "nearest_neighbours_Å": {"Ni–Si": 2.15, "Nb–Si": 2.72}, "neighbours": {"Nb1": "6 Si (4 at 2.75 and 2 at 2.79 Å) and 6 Ni (4 at 2.76 and 2 at 2.89 Å)", "Nb2": "6 Si (2 at 2.72, 2 at 2.76 and 2 at 2.90 Å) and 11 Ni at 2.73 to 3.21 Å", "Ni1": "4 Si (2 at 2.18 and 2 at 2.46 Å, the nearest two 180° apart), 4 Ni at 2.46 Å and 4 Nb at 2.96 Å", "Ni2": "4 Si (2 at 2.26 and 2 at 2.35 Å), 5 Ni (2 at 2.46, 1 at 2.48 and 2 at 2.68 Å) and 3 Nb (1 at 2.73, 1 at 2.89 and 1 at 3.04 Å)", "Ni3": "4 Si (1 at 2.15, 1 at 2.23 and 2 at 2.29 Å), 5 Ni (1 at 2.48, 2 at 2.56 and 2 at 2.57 Å) and 3 Nb (2 at 2.97 and 1 at 3.09 Å) [distorted cuboctahedron]", "Ni4": "4 Si (1 at 2.23, 1 at 2.24 and 2 at 2.28 Å), 3 Ni (1 at 2.47 and 2 at 2.62 Å) and 3 Nb (2 at 2.93 and 1 at 3.20 Å)", "Ni5": "4 Si (1 at 2.21, 2 at 2.30 and 1 at 2.38 Å), 5 Ni (1 at 2.47, 2 at 2.56 and 2 at 2.68 Å) and 3 Nb (2 at 2.76 and 1 at 3.21 Å)", "Si1": "6 Ni at 2.23 to 2.30 Å and 3 Nb (1 at 2.79 and 2 at 2.90 Å)", "Si2": "7 Ni at 2.15 to 2.35 Å and 2 Nb at 2.72 Å", "Si3": "5 Ni at 2.23 to 2.46 Å and 4 Nb (2 at 2.75 and 2 at 2.76 Å)"}, "shortest_distances_of_other_pairs_Å": {"Si–Si": 2.85, "Nb–Nb": 3.6}, "lowest_mixture_of_other_formulas": [{"formula": "Ni2Si", "space_group": "Pnma", "share_of_atoms": 0.5, "formation_energy_eV_per_atom": -0.529, "structure_is_from": "the Materials Project"}, {"formula": "NbNiSi", "space_group": "Pnma", "share_of_atoms": 0.5, "formation_energy_eV_per_atom": -0.756, "structure_is_from": "the Materials Project"}], "energy_above_that_mixture_meV_per_atom": 86}, "notes_on_the_results": {"notes": ["No lower state came from starting with parallel or opposed spins. The first, coarse run had moments, which died in the relaxation."]}, "run_times": {"relaxation_and_ground_state": ["The learned potential PET-OMat, first guess at the structure, which DFT may not use (18 atoms): 7 s on 4 vCPUs (Intel Xeon).", "r²SCAN single point (18 atoms, 60 k-points, spin-polarised): 45 s on 4 vCPUs (Intel Xeon).", "r²SCAN single point, 13 runs: from 6 s (18 atoms, 160 k-points, light settings) to 60 s (36 atoms, 96 k-points, spin-polarised, light settings) on 16 vCPUs, summing to 5.0 min.", "r²SCAN relaxation, 2 runs (18 atoms, 192 k-points, spin-polarised, 6 steps): 63 to 79 s each on 16 vCPUs (Intel Xeon).", "r²SCAN single point with band energies (18 atoms, 225 k-points, bands at 282 k-points): 39 s on 16 vCPUs (Intel Xeon).", "Together these used 2.2 vCPU-hours."]}}